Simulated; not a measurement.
{"formula": "Sc2SiO5", "space_group": "C2/c", "property": "quasiparticle band gap", "method": {"name": "G₀W₀ from r²SCAN, without phonons or spin–orbit coupling", "program": "dft", "known_error": "In our tests on 11 crystals to which it gave over 7 eV, G₀W₀ from r²SCAN missed the measured band gap by 0.45 eV on average and by up to 0.9, and was too wide in all five oxides and too narrow in three of four fluorides."}, "notes": ["Excitons absorb light below this gap: by some tens of meV in a covalent semiconductor, by up to several tenths of an eV in an oxide, and by 1 to 4 eV where molecular ions or separate groups, such as NO₂⁻ or VO₄³⁻, hold them.", "The DFT code gives the quasiparticle levels, and our own scripts extrapolate them in plane waves and k-points and interpolate them onto a denser mesh of k-points.", "Coordinates of k are in the reciprocal axes of the conventional cell."], "caution": "Some of these results are doubtful; see the notes after them.", "values": {"band_gap_eV": 7.5, "gap_type": "indirect, but nearly direct", "valence_top_at": "zone-boundary point k = (0.5, 0.5, 0)", "conduction_bottom_at": "near k = (0, 0.46, 0)", "least_direct_gap_eV": 7.52, "least_direct_gap_at": "zone-boundary point k = (0.5, 0.5, 0)", "numerical_error_eV": 0.08, "quasiparticle_weight_at_valence_top": 0.77, "quasiparticle_weight_at_conduction_bottom": 0.79, "gap_between_the_same_states_in_r²SCAN_eV": 5.08, "gap_between_the_same_states_with_bare_exchange_eV": 17.1}, "structure": {"cell": {"a": 13.664, "b": 6.426, "c": 9.966, "beta": 121.01}, "sites": [["Sc", "8f", 0.0452, 0.2455, 0.4872], ["Sc", "8f", 0.1409, 0.1172, 0.8445], ["Si", "8f", 0.1812, 0.4024, 0.309], ["O", "8f", 0.0137, 0.0956, 0.8927], ["O", "8f", 0.0814, 0.4718, 0.1346], ["O", "8f", 0.1294, 0.2046, 0.3549], ["O", "8f", 0.2021, 0.156, 0.6878], ["O", "8f", 0.2025, 0.4164, 0.934]], "relaxed_in": "r²SCAN", "starting_structure": "a calculated one from the Materials Project"}, "ground_state": {"method": "r²SCAN", "program": "dft", "energy_above_hull_meV_per_atom": 15, "band_gap_eV": 5.08, "magnetic_order": "none"}, "notes_on_the_results": {"notes": ["Those differ slightly, which adds to the error of any difference between the runs, and can by itself fail a check.", "At their nearest, the two edges' k-points lie 0.27 Å⁻¹ apart.", "Other k-points, in another valley or along a flat band, lie so near an edge in energy that whether the gap is direct is too close to tell. Taken at face value, the valence band is about as high at a point near k = (0, 0.4, 0) as at the zone-boundary point k = (0.5, 0.5, 0), and the conduction band is 0.02 eV higher at the zone-boundary point k = (0.5, 0.5, 0) than at a point near k = (0, 0.46, 0).", "In r²SCAN the conduction-band bottom is at the zone-boundary point k = (0.5, 0.5, 0), where G₀W₀'s band is too near its own bottom to tell which is lower.", "On 16 k-points, with the screening and the empty bands cut off at 100 eV, G₀W₀'s gap is an unconverged 7.24 eV. Extrapolating the mesh, from 9 and 16 points, changes that by 0.00 eV. Extrapolating the basis, by runs with harder PAW files and cutoffs of up to 260 eV on a coarser mesh, and by a remainder that is fitted to higher cutoffs in small cells, changes it by +0.26 eV. An edge lies between the mesh's points, where the correction is interpolated. The numerical error is about ±0.08 eV, mostly from the basis.", "Leaving out phonons usually makes so wide a gap wider than the real one, but G₀W₀ itself can fall short here, and the two errors then partly cancel: against measured gaps with the phonons' narrowing removed, G₀W₀ from r²SCAN was 0.3 eV too narrow in MgO and 0.9 in LiF."]}, "run_times": {"this_property": ["G₀W₀@r²SCAN quasiparticle energies with their ground state, 2 runs (32 atoms, 963 bands, 100 eV screening cutoff): 16 s (9 k-points) and 42 s (16 k-points) on 16 vCPUs (AMD EPYC).", "G₀W₀@r²SCAN quasiparticle energies with their ground state (32 atoms, 4 k-points, 963 bands, 100 eV screening cutoff): 45 s on 4 vCPUs (AMD EPYC).", "G₀W₀@r²SCAN quasiparticle energies with their ground state, 2 runs (32 atoms, 4 k-points): 5.2 min (1,028 bands, 105 eV screening cutoff) and 16 min (1,917 bands, 165 eV screening cutoff) on 16 vCPUs (AMD EPYC).", "G₀W₀@r²SCAN quasiparticle energies with their ground state (32 atoms, 4 k-points, 3,682 bands, 260 eV screening cutoff): 39 min on 60 vCPUs (Intel Xeon).", "r²SCAN single point with band energies (32 atoms, 30 k-points, bands at 6 k-points): 16 s on 4 vCPUs (AMD EPYC).", "Together these used 45 vCPU-hours."]}}